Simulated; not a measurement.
{"formula": "Mg2In5Bi4", "space_group": "P2/m", "property": "Bader charges", "method": {"name": "r²SCAN+rVV10, with Bader's analysis of the density", "program": "our DFT code", "known_error": "In our tests on over 100 crystals, our DFT code's and VASP's mean charges of an element differed by 0.01 e in the median, and by about 0.3 e at most, in perchlorates, where our DFT code's match a calculation with all the electrons."}, "notes": ["Sites are numbered by element in the order of the structure's list, and are given only where an element's atoms differ by 0.05 e or more.", "A Bader charge is not an oxidation state: in a salt it's usually smaller, and in an alloy it also counts how the atoms share the space.", "Our own script averages the atoms' charges, and gives any maximum of the density on a bond between two like atoms of a non-metal or metalloid to those atoms.", "Electrons between the atoms, as in an electride, count as an atom's unless the density has a maximum there.", "The values leave out spin–orbit coupling."], "values": {"mean_charges_e": {"Mg": 1.47, "In": 0.1, "Bi": -0.86}, "charges_of_unlike_sites_e": {"Bi1": -1.04, "Bi2": -0.69}, "mean_basin_volumes_Å3": {"Mg": 7.9, "In": 28.2, "Bi": 37.9}}, "structure": {"cell": {"a": 8.318, "b": 3.372, "c": 11.035, "beta": 95.16}, "sites": [["Mg", "2m", 0.4289, 0, 0.3605], ["In", "1a", 0, 0, 0], ["In", "2m", 0.0393, 0, 0.306], ["In", "2m", 0.3159, 0, 0.8521], ["Bi", "2n", 0.2578, 0.5, 0.5564], ["Bi", "2n", 0.3279, 0.5, 0.1301]], "relaxed_in": "r²SCAN+rVV10", "starting_structure": "a calculated one from the Alexandria database"}, "ground_state": {"method": "r²SCAN+rVV10", "program": "our DFT code", "energy_above_hull_meV_per_atom": 121, "magnetic_order": "none"}, "run_times": {"this_property": ["Our DFT code, r²SCAN+rVV10 single point with Bader charges (11 atoms, 300 k-points): 17 s on 16 vCPUs (AMD EPYC)."]}}